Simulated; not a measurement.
{"formula": "KNiFe2Br8", "space_group": "P1", "property": "effective masses", "method": {"name": "r²SCAN+U+rVV10 without spin–orbit coupling or phonons, as the bare bands' conductivity masses, averaged over each edge's carriers at 300 K", "program": "The DFT code and BoltzTraP2 26.3.1"}, "notes": ["A carrier's mass is the harmonic mean over directions.", "The distance to the next band is the least at one k-point, among the states within 0.1 eV of the edge.", "A density-of-states mass is that of one band with both spins which would hold as many carriers.", "The moments are held in their order, which a real crystal may have lost at 300 K. Another order, even of nearly the same energy, can halve or double a heavy mass.", "Values are capped at 50 mₑ. A heavier mass is only rough, and the interpolation's noise can make it far too light.", "These masses can depend strongly on the U, and with the same U two codes differed by a quarter in one of our tests. Real carriers in such a crystal may hop as small polarons, which are left out.", "Coordinates of k are in the reciprocal axes of the conventional cell.", "The remaining notes are on the crystal's structure and ground state.", "In our tests on five chlorides and bromides, the gap in r²SCAN with a U was up to 1.5 eV too narrow.", "r²SCAN+U+rVV10 can choose the wrong magnetic order, or give one to a crystal that really has none.", "With a U, an order of the d orbitals can distort a crystal far more than it really does."], "caution": "Some of these results are doubtful; see the notes after them.", "structure": {"cell": {"a": 6.441, "b": 6.445, "c": 9.217, "alpha": 84.25, "beta": 84.69, "gamma": 69.93}, "sites": [["K", "1a", 0, 0, 0], ["Ni", "1a", 0.9878, 0.0163, 0.5152], ["Fe", "1a", 0.3784, 0.4106, 0.2972], ["Fe", "1a", 0.6233, 0.6526, 0.7225], ["Br", "1a", 0.2104, 0.7493, 0.7067], ["Br", "1a", 0.2335, 0.2605, 0.5098], ["Br", "1a", 0.264, 0.804, 0.3049], ["Br", "1a", 0.2878, 0.3414, 0.0729], ["Br", "1a", 0.6608, 0.7231, 0.967], ["Br", "1a", 0.7302, 0.2398, 0.7092], ["Br", "1a", 0.7569, 0.7864, 0.488], ["Br", "1a", 0.7727, 0.2898, 0.3]], "relaxed_in": "r²SCAN+U+rVV10 (U = 2.4 eV on Ni and 2.5 eV on Fe)", "starting_structure": "a calculated one from the Alexandria database"}, "values": {"electron_mass_mₑ": 6.8, "electron_masses_by_direction_mₑ": {"at 4° from [1−10]": 2.7, "at 4° from [110]": 15, "normal to the ab plane": "over 50"}, "electron_density_of_states_mass_mₑ": 8.2, "effective_density_of_conduction_states_at_300_K_per_cm3": 5.9e+20, "conduction_bottom_at": "near k = (−0.25, 0.34, 0.06)", "distance_to_the_next_conduction_band_of_its_spin_eV": 0.06, "distance_to_the_conduction_bottom_of_the_other_spin_eV": 0.95, "hole_mass_mₑ": 8.8, "hole_masses_by_direction_mₑ": {"along [1−10]": 3.3, "at 2° from [110]": 32, "at 2° from the normal to the ab plane": "over 50"}, "hole_density_of_states_mass_mₑ": 7.3, "effective_density_of_valence_states_at_300_K_per_cm3": 5e+20, "valence_top_at": "near k = (−0.18, 0.33, 0.51)", "distance_to_the_next_valence_band_of_its_spin_eV": 0.69, "distance_to_the_valence_top_of_the_other_spin_eV": 0.37}, "ground_state": {"method": "r²SCAN+U+rVV10", "program": "dft", "energy_above_hull_meV_per_atom": 85, "magnetic_order": "ferrimagnetic", "kind_of_order_is_decided_in_this_method": false}, "notes_on_the_results": {"notes": ["The conduction band comes within 0.02 eV of its bottom at the zone-boundary point k = (0, 0.5, 0.5) too.", "Electrons, whose edge lies at a point near k = (−0.25, 0.34, 0.06): 2.72 mₑ at 4° from [1−10], 15.0 at 4° from [110] and 190 normal to the ab plane, with a harmonic mean of 6.82. Their band comes within 0.02 eV of that edge at the zone-boundary point k = (0, 0.5, 0.5), where the gap counts as direct. Their density-of-states mass, that of one band with both spins which would hold as many carriers as all their valleys do, is 8.23 mₑ. At the edge's own wavevector, the next band of its spin lies 0.21 eV higher. Among the states within 0.1 eV of the edge, that vertical distance falls to about 0.06 eV. The other spin's edge lies about 0.95 eV higher.", "The valence band comes within 0.02 eV of its top at the zone-boundary point k = (0, 0.5, 0.5) too.", "Holes, whose edge lies at a point near k = (−0.18, 0.33, 0.51): 3.32 mₑ along [1−10], 32.4 at 2° from [110] and 120 at 2° from the normal to the ab plane, with a harmonic mean of 8.81. Their band comes within 0.02 eV of that edge at the zone-boundary point k = (0, 0.5, 0.5), where the gap counts as direct. Their density-of-states mass, that of one band with both spins which would hold as many carriers as all their valleys do, is 7.33 mₑ. At the edge's own wavevector, the next band of its spin lies 0.89 eV lower. Among the states within 0.1 eV of the edge, that vertical distance falls to about 0.69 eV. The other spin's edge lies about 0.37 eV lower.", "The remaining notes are on the crystal's structure and ground state.", "The crystal's relaxation began in space group C2/m with 12 atoms in the primitive cell, and didn't keep that symmetry.", "The magnetic order is undecided, since the lowest states are too close to rank with confidence."], "on_the_method": {"known_error": "We have no test on magnets or on bands as narrow as its electrons' and holes', whose masses depend strongly on the functional and the U, and whose real carriers often hop as small polarons."}}, "run_times": {"this_property": ["r²SCAN+U+rVV10 single point with band energies, 5 runs (12 atoms, 120 k-points, spin-polarised): from 16 s (bands at 2 k-points) to 1.7 min (bands at 290 k-points) on 16 vCPUs, summing to 5.0 min.", "BoltzTraP2, band interpolation and Boltzmann transport (12 atoms, 7 bands, 339 irreducible k-points): 4 s on 4 vCPUs (AMD EPYC).", "Together these used 81 vCPU-minutes."]}}